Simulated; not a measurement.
{"formula": "C7H4AgBrO3", "space_group": "P2_1/c", "property": "band gap under pressure", "method": {"name": "r²SCAN+rVV10, from cells of slightly less and more volume with the shape and atoms relaxed, at 0 K", "program": "dft", "known_error": "In our tests of r²SCAN on nine mostly stiff crystals without moments, the gap's dE/d ln V was on average 1.0 eV from the measured one and its dE/dP 7 meV per GPa, though a soft crystal's error per GPa can be many times that."}, "notes": ["Its molecules, chains or layers are only weakly bound to one another, so the modulus, and any slope per GPa, is rough.", "The remaining notes are on the crystal's structure and ground state.", "r²SCAN+rVV10 puts Cu's and Ag's filled d levels too high, so such a compound's gap is typically 0.6 to 1.1 eV too narrow, and can close."], "caution": "Some of these results are doubtful; see the notes after them.", "structure": {"cell": {"a": 6.919, "b": 8.201, "c": 14.263, "beta": 116.02}, "sites": [["Ag", "4e", 0.0605, 0.029, 0.105], ["H", "4e", 0.0867, 0.1668, 0.3144], ["H", "4e", 0.2375, 0.7411, 0.7944], ["H", "4e", 0.3305, 0.5238, 0.1353], ["H", "4e", 0.3908, 0.5831, 0.4499], ["C", "4e", 0.1572, 0.196, 0.4843], ["C", "4e", 0.193, 0.536, 0.8762], ["C", "4e", 0.2205, 0.0264, 0.4733], ["C", "4e", 0.2535, 0.696, 0.8689], ["C", "4e", 0.3099, 0.5733, 0.0613], ["C", "4e", 0.3404, 0.7057, 0.4568], ["C", "4e", 0.3698, 0.7308, 0.0527], ["O", "4e", 0.0799, 0.217, 0.901], ["O", "4e", 0.1112, 0.0571, 0.2898], ["O", "4e", 0.1822, 0.2423, 0.5723], ["Br", "4e", 0.498, 0.6396, 0.6756]], "relaxed_in": "r²SCAN+rVV10", "starting_structure": "a measured one from the Crystallography Open Database"}, "values": {"gap_slope_with_pressure_meV_per_GPa": -47.4, "gap_slope_with_log_volume_eV": 0.74, "least_direct_gap_slope_with_log_volume_eV": 1.39, "hydrostatic_bulk_modulus_GPa": 15.6}, "ground_state": {"method": "r²SCAN+rVV10", "program": "dft", "energy_above_hull_meV_per_atom": 262, "band_gap_eV": 2.71, "magnetic_order": "none"}, "notes_on_the_results": {"notes": ["With 2% less and more volume (steps of 0.02 in ln V), and the shape and atoms relaxed, the pressure changes by +0.34 and −0.28 GPa, which is a bulk modulus of 15.6 GPa. Each 1% of volume changes a by 0.72%, b by 0.04% and c by 0.13%, and the angles too.", "The r²SCAN+rVV10 gap changes by −16 meV when squeezed and by +14 meV when stretched, so dE/d ln V is 0.74 eV and dE/dP is −47.4 meV per GPa.", "The least direct gap changes by −28 meV when squeezed and by +27 meV when stretched, so its dE/d ln V is 1.39 eV and its dE/dP is −89.0 meV per GPa.", "A slope of under 1 eV in the volume is within the method's error, so even its sign is unsure.", "The remaining notes are on the crystal's structure and ground state.", "Its volume ends 6% smaller than in the measured structure from which it began. The calculation leaves out thermal and zero-point expansion."]}, "run_times": {"this_property": ["r²SCAN+rVV10 relaxation in a fixed cell, 7 runs (64 atoms, 75 k-points): from 26 s (1 step) to 2.1 min (8 steps) on 16 vCPUs, summing to 9.0 min.", "r²SCAN+rVV10 single point with band energies, 3 runs (64 atoms, 18 k-points): from 17 s (bands at 26 k-points) to 26 s (bands at 38 k-points) on 16 vCPUs (AMD EPYC), summing to 62 s.", "Together these used 2.7 vCPU-hours."]}}